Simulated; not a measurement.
{"material": "amorphous SiO₂/largely crystalline HfO₂ with an oxide layer of 75% Ta and 25% Pm", "family": "dipole layers between amorphous silica and largely crystalline hafnia", "design": {"dopant": "Pm", "codopant": "Ta", "share": 75}, "added_cations_1e14_per_cm2": {"Pm": 1.81, "Ta": 5.44}, "method": "Learned potentials made this structure. NEP89 quenched the two films, and PET-MAD relaxed them, and then, with every mass set to 25 u, melted the middle of the stack at 5000 K, held it at 3200 K for 4.5 ps, cooled it to 1400 K in 9 ps and then to 100 K, and relaxed it. r²SCAN in our DFT code at 500 eV (PAW, Γ point, dipole correction) then relaxed it for up to 12 steps, towards 0.12 eV/Å. Atoms tagged 0 stayed where the potentials put them, and those tagged 2 moved as one body. The undoped stacks' and crystalline oxides' values were calculated beforehand in our DFT code, with the same PAW files. A threshold shift is the vacuum step of a blank, which is the same stack with a layer of HfO₂, less this stack's. The learned potential is poor for open 4f shells, so it melted La in place of Pm, and only the DFT relaxation tells the two apart. There Pm is trivalent, with its 4f electrons held in the core, so their levels are left out of the gap.", "check_against_measurements": "This method missed its check: for six elements, differences between mean shifts were 0.32 V off, where 0.25 was allowed and predicting no change gives 0.44. That supports a large change's direction, and not its size. The other quantities are unchecked. No measured shift was compared for Pm.", "limits": "There is no silicon channel, gate metal or fixed charge, and the layer was put at the interface by hand. The potentials have no explicit long-range electrostatics. PET-MAD's energies favour large dipoles more than r²SCAN's do, so it probably exaggerates differences between layers. The slab's free faces can set its gap. The melt's height is fixed by an assumed volume for each oxide, which the added thickness mostly repeats.", "note": "This is one small glass. Its step scatters from glass to glass by 0.6 to 1.2 V, depending on the layer, so only the mean of many is a prediction. A state's shares are as our DFT code divides it among the atoms, and another division would give other shares.", "caution": "Some of these results are doubtful; see the notes after them.", "zero_of_the_shifts": "The blank only adds HfO₂ to HfO₂, which should shift nothing, yet its vacuum step lies 0.26 ± 0.05 V from that of the stack with no layer, for an unknown cause. So the zero of these shifts is unsure by about that much, and those from the blank were mostly more negative than the measured ones. This layer's mean shift is negative from the blank and positive from the stack with no layer, so the calculation doesn't show which way it moves a threshold.", "threshold_shift_of_all_cells_V": {"mean": -0.23, "standard_error": 0.068, "cells": 128, "mean_from_the_stack_with_no_layer": 0.035}, "r2SCAN": {"vacuum_step_hafnia_less_silica_eV": -0.364, "slab_gap_eV": 3.926, "highest_filled_state_shares": {"Si": 0.0, "O": 0.95, "Hf": 0.04, "Ta": 0.01, "Pm": 0.0}, "lowest_empty_state_shares": {"Si": 0.01, "O": 0.36, "Hf": 0.03, "Ta": 0.57, "Pm": 0.03}, "threshold_shift_V": -0.257, "largest_force_left_eV_per_angstrom": 0.113, "dopants": {"Pm": {"effective_coordination_number": 4.95, "oxygen_bond_angstrom": 2.331, "share_of_its_oxygens_on_Si": 0.4, "share_of_its_oxygens_on_Hf": 0.4}, "Ta": {"effective_coordination_number": 4.91, "oxygen_bond_angstrom": 1.921, "share_of_its_oxygens_on_Si": 0.43, "share_of_its_oxygens_on_Hf": 0.26}}, "Si_O_Si_bridges": 39, "oxygens_on_one_Si": 18, "O_O_bonds": 0}, "structure_from_the_learned_potentials": {"cell_angstrom": [10.5, 10.5, 30.0], "elements": "Si O O Si Si O O O O Si O O O Si O Si O Si O O O O Si O Si Si Si Si O O Si O O O Si Si Si Si O O O O Si O O O Si O O O O O O O O Si O O O O O O O O O Si O Si O Si O Si O O O Hf O O Hf O Hf Hf Hf O O Hf Hf O Hf O O O Hf O Hf O O O O O Hf Hf O O Hf O Hf O O O O O O Hf Hf O O Hf O O O O O Hf O Hf O O O Hf O Hf O O O Hf Hf O O Hf O O O O O Ta Ta O O O O Ta Pm Ta O O O Ta O Ta Pm O O O O O O O O O", "tags": "01111010111010101101110001110011001101001000010100111111110111100010000121221121212121122221121111212221221111211112212212112222221221121211212111111111111111111111111111", "positions_angstrom": [[6.169, 8.598, 8.56], [10.395, 0.872, 12.493], [10.211, 3.288, 9.472], [9.186, 1.767, 11.899], [8.09, 8.738, 15.109], [3.147, 6.063, 6.801], [1.702, 6.924, 11.577], [7.966, 6.501, 6.058], [5.597, 8.095, 9.998], [7.13, 0.953, 14.068], [6.311, 3.796, 16.412], [3.481, 0.656, 8.221], [2.55, 5.321, 13.681], [1.668, 5.991, 7.491], [5.843, 8.09, 12.545], [1.436, 3.488, 6.192], [8.964, 9.054, 16.418], [1.167, 0.618, 13.441], [7.749, 8.847, 8.752], [7.274, 5.417, 19.172], [4.987, 1.139, 10.246], [3.846, 5.727, 11.497], [9.06, 3.06, 6.538], [9.16, 4.525, 7.182], [2.323, 1.757, 8.409], [0.007, 4.124, 10.807], [5.258, 4.894, 11.576], [0.796, 6.899, 10.194], [2.502, 4.258, 5.179], [5.231, 5.897, 5.401], [8.855, 7.905, 9.49], [8.786, 7.522, 14.295], [0.892, 1.212, 8.93], [1.892, 6.64, 8.971], [6.538, 7.484, 11.251], [7.841, 3.105, 16.235], [6.396, 6.218, 6.545], [9.037, 10.316, 20.295], [6.425, 4.864, 7.482], [9.197, 1.808, 7.571], [0.345, 5.691, 14.75], [5.918, 7.503, 7.401], [6.14, 3.351, 6.905], [2.119, 2.193, 6.856], [5.834, 2.175, 7.975], [2.967, 2.748, 9.536], [3.899, 4.96, 5.828], [3.514, 0.263, 15.305], [10.445, 3.09, 5.597], [4.702, 3.563, 6.156], [3.88, 5.898, 19.08], [2.54, 0.044, 12.708], [10.233, 5.691, 10.484], [1.526, 4.242, 11.425], [6.449, 5.866, 11.183], [4.16, 2.495, 10.63], [5.204, 3.718, 10.492], [8.999, 1.197, 10.336], [7.493, 2.953, 6.023], [5.4, 4.326, 13.07], [8.112, 7.69, 10.918], [10.414, 8.25, 9.957], [1.776, 1.992, 14.07], [9.209, 6.753, 8.389], [0.376, 6.528, 6.571], [5.028, 0.92, 8.639], [7.862, 1.667, 12.798], [9.854, 1.72, 9.054], [5.696, 10.062, 8.139], [9.309, 6.097, 6.941], [1.32, 4.409, 7.552], [2.355, 5.446, 12.118], [7.296, 10.151, 23.003], [2.082, 5.206, 16.998], [2.042, 2.415, 24.769], [5.546, 3.787, 23.294], [6.065, 7.883, 18.726], [2.704, 7.935, 14.389], [3.798, 6.37, 24.396], [3.736, 8.802, 19.383], [2.046, 3.785, 23.296], [5.455, 9.973, 19.683], [9.045, 9.037, 23.296], [5.663, 8.671, 21.177], [5.548, 5.225, 24.82], [7.148, 2.027, 20.715], [0.264, 7.295, 20.673], [7.294, 7.625, 22.812], [0.298, 6.372, 24.396], [0.293, 7.624, 22.812], [9.046, 7.666, 24.769], [9.174, 8.931, 21.154], [2.004, 9.959, 19.478], [5.548, 10.475, 24.819], [2.037, 4.847, 19.082], [7.369, 1.671, 15.549], [8.993, 1.078, 21.335], [8.882, 3.447, 20.781], [2.043, 7.665, 24.771], [1.994, 6.197, 20.69], [2.045, 9.036, 23.298], [7.298, 6.372, 24.395], [3.79, 7.624, 22.813], [5.558, 6.145, 20.94], [0.296, 1.122, 24.394], [0.296, 10.15, 23.006], [0.289, 2.157, 20.698], [8.581, 7.904, 19.036], [1.982, 1.009, 20.83], [0.738, 8.413, 19.027], [0.292, 2.374, 22.81], [2.082, 3.519, 21.129], [3.675, 3.392, 18.986], [9.9, 7.786, 17.638], [7.37, 7.147, 20.511], [9.046, 10.475, 24.82], [3.789, 2.374, 22.81], [5.451, 4.655, 19.522], [0.298, 4.901, 23.006], [2.046, 10.474, 24.82], [10.389, 0.33, 19.523], [5.543, 2.417, 24.765], [0.167, 5.953, 18.887], [3.805, 7.269, 20.684], [2.049, 5.224, 24.821], [3.796, 1.123, 24.394], [9.043, 2.417, 24.765], [3.796, 4.9, 23.006], [5.544, 7.666, 24.768], [9.046, 3.788, 23.294], [6.286, 2.686, 18.982], [7.297, 1.123, 24.392], [3.795, 10.15, 23.006], [3.836, 0.758, 19.158], [5.456, 0.94, 21.087], [5.545, 9.038, 23.295], [3.694, 2.166, 20.704], [7.291, 2.376, 22.809], [5.47, 3.506, 21.192], [9.149, 4.586, 19.097], [9.047, 5.225, 24.82], [9.076, 6.151, 20.955], [7.297, 4.902, 23.004], [1.825, 10.256, 17.437], [3.685, 8.308, 16.694], [5.462, 8.46, 17.082], [8.987, 5.743, 15.045], [4.2, 3.023, 15.09], [4.223, 5.936, 15.576], [0.474, 3.401, 19.127], [9.578, 3.36, 11.902], [2.11, 6.217, 15.424], [3.637, 8.504, 12.448], [3.688, 1.656, 13.902], [5.654, 10.244, 17.524], [6.981, 5.723, 14.707], [1.971, 8.736, 21.206], [2.176, 9.392, 15.853], [1.115, 7.713, 16.307], [5.438, 4.755, 14.92], [4.707, 1.932, 17.262], [8.69, 3.832, 15.059], [7.538, 0.084, 19.655], [0.834, 10.096, 14.651], [3.674, 2.43, 12.144], [5.544, 0.947, 13.739], [6.59, 8.246, 15.618], [8.992, 6.08, 16.833], [8.623, 3.263, 17.616], [7.813, 10.004, 14.161]]}, "structure_after_r2SCAN": {"cell_angstrom": [10.5, 10.5, 30.0], "elements": "Si O O Si Si O O O O Si O O O Si O Si O Si O O O O Si O Si Si Si Si O O Si O O O Si Si Si Si O O O O Si O O O Si O O O O O O O O Si O O O O O O O O O Si O Si O Si O Si O O O Hf O O Hf O Hf Hf Hf O O Hf Hf O Hf O O O Hf O Hf O O O O O Hf Hf O O Hf O Hf O O O O O O Hf Hf O O Hf O O O O O Hf O Hf O O O Hf O Hf O O O Hf Hf O O Hf O O O O O Ta Ta O O O O Ta Pm Ta O O O Ta O Ta Pm O O O O O O O O O", "tags": "01111010111010101101110001110011001101001000010100111111110111100010000121221121212121122221121111212221221111211112212212112222221221121211212111111111111111111111111111", "positions_angstrom": [[6.169, 8.598, 8.56], [10.349, 0.736, 12.444], [10.2, 3.29, 9.448], [9.194, 1.713, 11.88], [8.002, 8.709, 14.948], [3.147, 6.063, 6.801], [1.673, 6.908, 11.601], [7.966, 6.501, 6.058], [5.586, 8.046, 9.965], [7.147, 0.906, 14.001], [6.095, 3.493, 16.349], [3.481, 0.656, 8.221], [2.331, 5.202, 13.722], [1.668, 5.991, 7.491], [5.733, 8.134, 12.517], [1.436, 3.488, 6.192], [8.95, 8.943, 16.224], [1.127, 0.456, 13.383], [7.749, 8.847, 8.752], [6.894, 5.501, 19.131], [5.009, 1.165, 10.237], [3.822, 5.772, 11.676], [9.06, 3.06, 6.538], [9.16, 4.525, 7.182], [2.323, 1.757, 8.409], [0.024, 4.094, 10.793], [5.219, 4.901, 11.688], [0.784, 6.882, 10.201], [2.502, 4.258, 5.179], [5.231, 5.897, 5.401], [8.83, 7.889, 9.508], [8.489, 7.384, 14.143], [0.892, 1.212, 8.93], [1.892, 6.64, 8.971], [6.477, 7.496, 11.268], [7.686, 2.979, 16.189], [6.396, 6.218, 6.545], [8.629, 10.376, 20.312], [6.425, 4.864, 7.482], [9.197, 1.808, 7.571], [0.098, 5.659, 14.814], [5.918, 7.503, 7.401], [6.14, 3.351, 6.905], [2.119, 2.193, 6.856], [5.834, 2.175, 7.975], [2.972, 2.736, 9.538], [3.899, 4.96, 5.828], [3.408, 0.12, 15.27], [10.445, 3.09, 5.597], [4.702, 3.563, 6.156], [3.486, 5.959, 19.167], [2.49, -0.132, 12.646], [10.227, 5.666, 10.493], [1.567, 4.234, 11.337], [6.413, 5.87, 11.3], [4.139, 2.477, 10.666], [5.123, 3.756, 10.575], [8.989, 1.183, 10.309], [7.493, 2.953, 6.023], [5.36, 4.302, 13.174], [8.062, 7.674, 10.921], [10.388, 8.226, 9.975], [1.712, 1.833, 14.007], [9.209, 6.753, 8.389], [0.376, 6.528, 6.571], [5.028, 0.92, 8.639], [7.84, 1.675, 12.738], [9.854, 1.72, 9.054], [5.696, 10.062, 8.139], [9.309, 6.097, 6.941], [1.32, 4.409, 7.552], [2.292, 5.414, 12.162], [6.881, 10.22, 23.035], [1.72, 5.07, 17.078], [1.627, 2.485, 24.801], [5.132, 3.856, 23.325], [5.796, 8.081, 18.76], [2.573, 7.766, 14.481], [3.383, 6.44, 24.428], [3.348, 8.859, 19.443], [1.631, 3.855, 23.328], [5.04, 10.053, 19.721], [8.63, 9.106, 23.328], [5.246, 8.749, 21.212], [5.134, 5.294, 24.852], [6.762, 2.095, 20.754], [-0.097, 7.356, 20.717], [6.88, 7.694, 22.844], [-0.117, 6.441, 24.428], [-0.122, 7.693, 22.844], [8.631, 7.736, 24.801], [8.713, 8.974, 21.156], [1.635, 10.017, 19.493], [5.133, 10.545, 24.851], [1.662, 4.868, 19.204], [7.504, 1.507, 15.498], [8.603, 1.12, 21.378], [8.454, 3.499, 20.766], [1.628, 7.735, 24.803], [1.613, 6.262, 20.783], [1.63, 9.105, 23.329], [6.883, 6.441, 24.427], [3.376, 7.693, 22.845], [5.225, 6.245, 20.955], [-0.119, 1.192, 24.426], [-0.119, 10.219, 23.038], [-0.12, 2.191, 20.738], [8.298, 7.941, 18.965], [1.586, 1.08, 20.843], [0.422, 8.448, 19.069], [-0.123, 2.443, 22.842], [1.702, 3.594, 21.143], [3.331, 3.448, 19.016], [9.684, 7.758, 17.645], [7.028, 7.252, 20.494], [8.631, 10.544, 24.851], [3.374, 2.443, 22.842], [5.086, 4.751, 19.575], [-0.117, 4.97, 23.038], [1.632, 10.544, 24.852], [9.99, 0.371, 19.545], [5.128, 2.486, 24.797], [-0.161, 5.991, 18.943], [3.433, 7.338, 20.739], [1.634, 5.293, 24.853], [3.382, 1.192, 24.426], [8.628, 2.486, 24.797], [3.381, 4.97, 23.038], [5.129, 7.736, 24.8], [8.631, 3.857, 23.326], [5.928, 2.779, 19.012], [6.882, 1.193, 24.424], [3.38, 10.219, 23.038], [3.444, 0.831, 19.173], [5.05, 1.019, 21.122], [5.13, 9.107, 23.327], [3.305, 2.227, 20.738], [6.877, 2.445, 22.841], [5.075, 3.582, 21.225], [8.776, 4.639, 19.079], [8.632, 5.295, 24.851], [8.687, 6.218, 20.945], [6.882, 4.972, 23.036], [1.591, 10.188, 17.416], [3.662, 8.353, 16.705], [5.402, 8.676, 17.057], [8.729, 5.709, 15.08], [3.964, 2.91, 15.15], [3.91, 5.7, 15.766], [0.08, 3.448, 19.194], [9.662, 3.286, 11.905], [1.87, 6.061, 15.508], [3.519, 8.349, 12.591], [3.638, 1.529, 13.936], [5.377, 10.453, 17.572], [6.657, 5.776, 15.091], [1.553, 8.824, 21.243], [2.046, 9.273, 15.885], [1.038, 7.616, 16.44], [5.215, 4.658, 15.035], [4.372, 2.046, 17.39], [8.397, 3.827, 14.985], [7.131, 0.161, 19.696], [0.778, 9.936, 14.593], [3.642, 2.33, 12.167], [5.541, 0.945, 13.785], [6.488, 8.463, 15.557], [8.784, 6.03, 16.869], [8.379, 3.258, 17.597], [7.841, 9.952, 13.946]]}, "notes_on_the_results": {"known_limit": "Where our DFT code holds a lanthanide's 4f shell in the core, it uses pslibrary's PAW files with an added f projector. That projector was set by agreement with VASP, so a repeat in VASP isn't wholly independent. "}, "run_times": ["melt and quench of 2 cells with the learned potential PET-MAD, 64 runs (170 atoms): 2,063 to 6,745 s each on 4 vCPUs (AMD EPYC, Intel Xeon).", "r²SCAN relaxation in our DFT code, 128 runs (170 atoms): 132 to 729 s each on 16 vCPUs (AMD EPYC, Intel Xeon).", "HSE06 single point in our DFT code, 4 runs (170 atoms): 686 to 1,830 s each on 16 vCPUs (AMD EPYC, Intel Xeon)."]}